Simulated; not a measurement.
{"series": "Ions by the loss of PF3 from Ir(PF3)ₙ, in the gas", "what_changes": "the number of PF3 ligands, n", "about": "These values are gathered from the members' own records, and the series may have further members that aren't given here. A pair of members is compared in the methods that have both. The methods disagree on it if two put it in opposite orders, each by more than any stated margin, and it's otherwise too close to tell if one is within that margin. Signs are counted likewise. A percentage is null where the mean size is within the margin. Agreement between methods doesn't show that they're right.", "quantities": [{"quantity": "the threshold at 0 K of dissociative attachment, with the electron on what is lost, in eV", "methods_and_checks": ["A threshold is the least energy that an electron has to bring for the parts at rest, with no barrier or resonance calculated, and a negative one means that the step gives out energy. Single points in PySCF, in a triple-zeta basis with diffuse functions (quadruple zeta for CCSD(T)), on ωB97X-D3(BJ) structures, with a shared spin–orbit shift and, unless the value is vertical, zero-point energy. A member may never have been made. Each ion has the lowest form that any start reached. Other isomers weren't searched for, and may lie lower. Thresholds of attachment aren't checked against measurements."], "members": [{"member": "e⁻ + Ir(PF3) → Ir + PF3⁻", "note": "The spin–orbit shift, which is only rough for a transition metal's ions, is 0.33 eV for this value.", "ωB97M-V": 2.77, "PBE0-D3(BJ)": 2.77, "r²SCAN-D4": 3.0, "B2GP-PLYP-D3(BJ)": 3.13, "CCSD(T)": 3.11}, {"member": "e⁻ + Ir(PF3)2 → Ir(PF3) + PF3⁻", "ωB97M-V": 1.71, "PBE0-D3(BJ)": 1.85, "r²SCAN-D4": 1.94, "B2GP-PLYP-D3(BJ)": 1.98}, {"member": "e⁻ + Ir(PF3)3 → Ir(PF3)2 + PF3⁻", "ωB97M-V": 2.24, "PBE0-D3(BJ)": 2.21, "r²SCAN-D4": 2.24, "B2GP-PLYP-D3(BJ)": 2.33}, {"member": "e⁻ + Ir(PF3)4 → Ir(PF3)3 + PF3⁻", "ωB97M-V": 2.11, "PBE0-D3(BJ)": 2.09, "r²SCAN-D4": 2.07, "B2GP-PLYP-D3(BJ)": 2.23}], "agreement": {"margin": 0.05, "all methods": {"on_each_member's_sign": {"agree": 4, "disagree": 0}, "on_each_pair's_order": {"agree": 6, "disagree": 0}}, "PBE0-D3(BJ) against ωB97M-V": {"on_each_member's_sign": {"agree": 4, "disagree": 0}, "on_each_pair's_order": {"agree": 6, "disagree": 0}, "mean_difference": 0.0225, "mean_absolute_difference_as_percent_of_the_mean_size": 2.2, "mean_absolute_difference_in_changes_between_members_as_percent_of_their_mean_size": 16.0}, "r²SCAN-D4 against ωB97M-V": {"on_each_member's_sign": {"agree": 4, "disagree": 0}, "on_each_pair's_order": {"agree": 6, "disagree": 0}, "mean_difference": 0.105, "mean_absolute_difference_as_percent_of_the_mean_size": 5.7, "mean_absolute_difference_in_changes_between_members_as_percent_of_their_mean_size": 31.4}, "B2GP-PLYP-D3(BJ) against ωB97M-V": {"on_each_member's_sign": {"agree": 4, "disagree": 0}, "on_each_pair's_order": {"agree": 6, "disagree": 0}, "mean_difference": 0.21, "mean_absolute_difference_as_percent_of_the_mean_size": 9.5, "mean_absolute_difference_in_changes_between_members_as_percent_of_their_mean_size": 29.0}}}, {"quantity": "the threshold at 0 K of dissociative ionisation, in eV", "methods_and_checks": ["A threshold is the least energy that an electron has to bring for the parts at rest, with no barrier or resonance calculated, and a negative one means that the step gives out energy. Single points in PySCF, in a triple-zeta basis with diffuse functions (quadruple zeta for CCSD(T)), on ωB97X-D3(BJ) structures, with a shared spin–orbit shift and, unless the value is vertical, zero-point energy. A member may never have been made. Each ion has the lowest form that any start reached. Other isomers weren't searched for, and may lie lower. The check that follows covers only the members that are marked as within it. On 16 measured thresholds of dissociative ionisation (of halomethanes, three hydrides and three carbonyls), ωB97M-V is off by a mean of 0.25 eV (2.1%), which passes the limit of 3% that was set beforehand, as do its trends."], "members": [{"member": "e⁻ + Ir(PF3) → Ir⁺ + PF3 + 2 e⁻", "note": "The methods disagree on the spin of Ir⁺: the triplet is lower in ωB97M-V, by up to 0.13 eV. The relaxed Ir⁺ is taken as the quintet in every method.", "ωB97M-V": 11.27, "PBE0-D3(BJ)": 11.42, "r²SCAN-D4": 11.67, "B2GP-PLYP-D3(BJ)": 11.6, "CCSD(T)": 11.34}, {"member": "e⁻ + Ir(PF3)2 → Ir(PF3)⁺ + PF3 + 2 e⁻", "note": "ωB97M-V lies 0.33 eV outside the other functionals' range for this value, so the main value is unsure. In smaller compounds of transition metals where it did so, CCSD(T) usually lay towards the others. The spin–orbit shift, which is only rough for a transition metal's ions, is 0.32 eV for this value.", "ωB97M-V": 9.54, "PBE0-D3(BJ)": 9.87, "r²SCAN-D4": 10.08, "B2GP-PLYP-D3(BJ)": 10.08}, {"member": "e⁻ + Ir(PF3)3 → Ir(PF3)2⁺ + PF3 + 2 e⁻", "ωB97M-V": 9.38, "PBE0-D3(BJ)": 9.55, "r²SCAN-D4": 9.62, "B2GP-PLYP-D3(BJ)": 9.54}, {"member": "e⁻ + Ir(PF3)4 → Ir(PF3)3⁺ + PF3 + 2 e⁻", "ωB97M-V": 9.17, "PBE0-D3(BJ)": 9.35, "r²SCAN-D4": 9.4, "B2GP-PLYP-D3(BJ)": 9.36}], "agreement": {"margin": 0.05, "all methods": {"on_each_member's_sign": {"agree": 4, "disagree": 0}, "on_each_pair's_order": {"agree": 6, "disagree": 0}}, "PBE0-D3(BJ) against ωB97M-V": {"on_each_member's_sign": {"agree": 4, "disagree": 0}, "on_each_pair's_order": {"agree": 6, "disagree": 0}, "mean_difference": 0.208, "mean_absolute_difference_as_percent_of_the_mean_size": 2.1, "mean_absolute_difference_in_changes_between_members_as_percent_of_their_mean_size": 8.5}, "r²SCAN-D4 against ωB97M-V": {"on_each_member's_sign": {"agree": 4, "disagree": 0}, "on_each_pair's_order": {"agree": 6, "disagree": 0}, "mean_difference": 0.353, "mean_absolute_difference_as_percent_of_the_mean_size": 3.6, "mean_absolute_difference_in_changes_between_members_as_percent_of_their_mean_size": 16.9}, "B2GP-PLYP-D3(BJ) against ωB97M-V": {"on_each_member's_sign": {"agree": 4, "disagree": 0}, "on_each_pair's_order": {"agree": 6, "disagree": 0}, "mean_difference": 0.305, "mean_absolute_difference_as_percent_of_the_mean_size": 3.1, "mean_absolute_difference_in_changes_between_members_as_percent_of_their_mean_size": 19.8}}}, {"quantity": "the threshold at 0 K of dissociative attachment, with the electron on what remains, in eV", "methods_and_checks": ["A threshold is the least energy that an electron has to bring for the parts at rest, with no barrier or resonance calculated, and a negative one means that the step gives out energy. Single points in PySCF, in a triple-zeta basis with diffuse functions (quadruple zeta for CCSD(T)), on ωB97X-D3(BJ) structures, with a shared spin–orbit shift and, unless the value is vertical, zero-point energy. A member may never have been made. Each ion has the lowest form that any start reached. Other isomers weren't searched for, and may lie lower. Thresholds of attachment aren't checked against measurements."], "members": [{"member": "e⁻ + Ir(PF3) → Ir⁻ + PF3", "ωB97M-V": 1.01, "PBE0-D3(BJ)": 1.16, "r²SCAN-D4": 1.24, "B2GP-PLYP-D3(BJ)": 1.29, "CCSD(T)": 1.01}, {"member": "e⁻ + Ir(PF3)2 → Ir(PF3)⁻ + PF3", "note": "The triplet of Ir(PF3)⁻ lies too close to its singlet to be sure of its spin.", "ωB97M-V": 0.41, "PBE0-D3(BJ)": 0.5, "r²SCAN-D4": 0.54, "B2GP-PLYP-D3(BJ)": 0.2}, {"member": "e⁻ + Ir(PF3)3 → Ir(PF3)2⁻ + PF3", "ωB97M-V": -0.8, "PBE0-D3(BJ)": -0.7, "r²SCAN-D4": -0.66, "B2GP-PLYP-D3(BJ)": -0.98}, {"member": "e⁻ + Ir(PF3)4 → Ir(PF3)3⁻ + PF3", "ωB97M-V": -1.51, "PBE0-D3(BJ)": -1.35, "r²SCAN-D4": -1.33, "B2GP-PLYP-D3(BJ)": -1.53}], "agreement": {"margin": 0.05, "all methods": {"on_each_member's_sign": {"agree": 4, "disagree": 0}, "on_each_pair's_order": {"agree": 6, "disagree": 0}}, "PBE0-D3(BJ) against ωB97M-V": {"on_each_member's_sign": {"agree": 4, "disagree": 0}, "on_each_pair's_order": {"agree": 6, "disagree": 0}, "mean_difference": 0.125, "mean_absolute_difference_as_percent_of_the_mean_size": 13.4, "mean_absolute_difference_in_changes_between_members_as_percent_of_their_mean_size": 3.0}, "r²SCAN-D4 against ωB97M-V": {"on_each_member's_sign": {"agree": 4, "disagree": 0}, "on_each_pair's_order": {"agree": 6, "disagree": 0}, "mean_difference": 0.17, "mean_absolute_difference_as_percent_of_the_mean_size": 18.2, "mean_absolute_difference_in_changes_between_members_as_percent_of_their_mean_size": 3.9}, "B2GP-PLYP-D3(BJ) against ωB97M-V": {"on_each_member's_sign": {"agree": 4, "disagree": 0}, "on_each_pair's_order": {"agree": 6, "disagree": 0}, "mean_difference": -0.0325, "mean_absolute_difference_as_percent_of_the_mean_size": 18.5, "mean_absolute_difference_in_changes_between_members_as_percent_of_their_mean_size": 18.6}}}]}